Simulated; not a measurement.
{"formula": "SrCo3O(PO4)3", "space_group": "P2_1/m", "property": "orbital make-up of the electronic states", "method": {"name": "r²SCAN+U (U = 2.3 eV on Co), with Löwdin's projections of the states", "program": "our DFT code", "known_error": "In our tests on eleven compounds of Cr to Ni, VASP's U, which acts on other orbitals than our DFT code's, gave the d states 1 to 9 points more of the valence edge, in one made the lowest empty state another band's, and moved the d states' centre up by up to 0.4 eV and the anion's p down by up to 0.6 in the five where those were compared, while another choice of orbitals often changes a share by 10 to 60% of itself."}, "notes": ["Our DFT code projects the states on free atoms' orbitals, made orthogonal by Löwdin's method, and our own script averages over energy, so counts and shares are approximate.", "A shell's centre is the mean energy of the middle 80% of its filled states, over all its element's atoms, and its marks are the means around their 10% and 90% points. Its count includes its share of the bonds, so a formally empty shell has one too.", "What a shell has below the lowest energy that is counted, as in the 2s bands of N, O and F, is left out, so its count can be short.", "Energies are from the valence-band top, and states are counted down to −12 eV. A shell may have gaps between its marks, so its centre is a mean and needn't be a level. Weight in a distant band can pull a mark far out, and the centre too.", "The U lowers the filled states of the shell that it acts on and raises the empty ones, so these figures depend on its size.", "The shares of the highest filled and the lowest empty state are means over any states that are degenerate with them. Those within 0.3 eV can differ, since a flatter band nearby can outweigh that state.", "The rest of the states lies in shells that aren't named, such as most elements' outer s, or in no orbital, as between the atoms. Most metals' empty p shells aren't projected on, so their neighbours' counts and shares take in part of that weight.", "The empty d shell of Sr is projected on for the shares, and not for the counts.", "The d shell of Sr is wide enough to take in part of the neighbours' states, so its weight in the filled states can be too high.", "The remaining notes are on the crystal's structure and ground state.", "In our tests on oxides, the gap in r²SCAN with a U missed measured ones by 0.5 eV on average, and was about as often too wide as too narrow.", "r²SCAN+U can choose the wrong magnetic order, or give one to a crystal that really has none."], "caution": "The crystal's structure or ground state is in some doubt; see the notes after the results.", "values": {"filled_shells": {"Co 3d": {"electrons_per_atom": 6.8, "centre_eV": -4.07, "lower_mark_eV": -6.9, "upper_mark_eV": -0.9}, "P 3p": {"electrons_per_atom": 1.0, "centre_eV": -5.18, "lower_mark_eV": -6.9, "upper_mark_eV": -2.5}, "O 2p": {"electrons_per_atom": 5.1, "centre_eV": -2.99, "lower_mark_eV": -6.7, "upper_mark_eV": -0.6}}, "shares_within_0.3_eV_of_the_valence_band_top_percent": {"O 2p": 84, "Co 3d": 13, "the rest": 2}, "shares_within_0.3_eV_of_the_conduction_band_bottom_percent": {"O 2p": 47, "Co 3d": 46, "the rest": 6}, "shares_of_the_highest_filled_state_percent": {"O 2p": 81, "Co 3d": 17, "the rest": 2}, "shares_of_the_lowest_empty_state_percent": {"Co 3d": 47, "O 2p": 46, "P 3p": 1, "the rest": 6}}, "structure": {"cell": {"a": 7.339, "b": 6.358, "c": 10.309, "beta": 99.38}, "sites": [["Sr", "2e", 0.3172, 0.25, 0.7956], ["Co", "2a", 0, 0, 0], ["Co", "2e", 0.3448, 0.25, 0.1977], ["Co", "2e", 0.7895, 0.25, 0.439], ["P", "2e", 0.2174, 0.25, 0.4775], ["P", "2e", 0.6854, 0.25, 0.1096], ["P", "2e", 0.7481, 0.25, 0.7611], ["O", "2e", 0.0226, 0.25, 0.3929], ["O", "2e", 0.116, 0.25, 0.0852], ["O", "2e", 0.3585, 0.25, 0.3842], ["O", "2e", 0.4862, 0.25, 0.0378], ["O", "2e", 0.6555, 0.25, 0.2546], ["O", "2e", 0.7869, 0.25, 0.6196], ["O", "2e", 0.9358, 0.25, 0.8539], ["O", "4f", 0.2088, 0.5514, 0.9182], ["O", "4f", 0.2447, 0.0601, 0.5713], ["O", "4f", 0.3693, 0.5609, 0.2099]], "relaxed_in": "r²SCAN+U (U = 2.3 eV on Co)", "starting_structure": "a guess, made by putting other elements into a known structure and scaling its cell"}, "ground_state": {"method": "r²SCAN+U", "program": "our DFT code", "energy_above_hull_meV_per_atom": 49, "magnetic_order": "antiferromagnetic", "kind_of_order_is_decided_in_this_method": false}, "notes_on_the_results": {"notes": ["The remaining notes are on the crystal's structure and ground state.", "In its magnetic order, a distortion shifts atoms by up to 0.02 Å, which is averaged out in the structure that is given.", "The electrons with a U may settle in several states, and this is the lowest that a search found in this cell."]}, "run_times": {"this_property": ["Our DFT code, r²SCAN+U single point with density of states, 2 runs (80 atoms, 36 k-points, 240-point k-mesh for the density of states, spin-polarised): 36 to 46 min each on 16 vCPUs (AMD EPYC).", "Of these, the runs added for the analysis of the shells (methods run: r²SCAN+U) used 12 vCPU-hours.", "Of these, the runs added for the analysis of the band edges (methods run: r²SCAN+U) used 9.7 vCPU-hours.", "A calculation may also rest on runs that weren't added for it."]}}